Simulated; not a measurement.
{"title": "Dissociative adsorption, on bare α-Al₂O₃(0001): SiMe₃(NMe₂) dissociates at its bond to NMe₂", "sort": "dissociative adsorption", "process": "Steps of this sort occur in an inhibitor's adsorption for area-selective deposition. These molecules and this surface are one of many combinations that were calculated for comparison, and need not be a working process.", "equation": "SiMe₃(NMe₂) → SiMe₃* + NMe₂*", "notation": "A star marks what is bound to the surface. Me is methyl and NMe₂ is dimethylamido.", "surface": "bare α-Al₂O₃(0001)", "molecules": ["SiMe₃(NMe₂), (dimethylamino)trimethylsilane (DMATMS)"], "series": [{"series": "on several surfaces: SiMe₃(NMe₂) dissociates at its bond to NMe₂", "what_changes": "the surface", "here": "bare α-Al₂O₃(0001)"}, {"series": "on bare α-Al₂O₃(0001): SiMe₃L dissociates at its bond to L", "what_changes": "the ligand L", "here": "NMe₂"}, {"series": "on bare α-Al₂O₃(0001): a precursor of Si dissociates at its bond to NMe₂", "what_changes": "the rest of the precursor", "here": "SiMe₃(NMe₂)"}], "method": {"slab": "The slab was cut from the bulk crystal, with 4 Al–O₃–Al layers, of which the lowest is held. Its back is bare and relaxed. The cell has r²SCAN+rVV10's own lattice constants. For this record DFT relaxed all but the 35 held atoms of the slab's 140 (Al₅₆O₈₄), in a periodic cell of 12.58 by 12.58 Å at 120° (1.37 nm²) that is 25 Å high.", "dft": "Plane-wave PAW DFT in our DFT code, with a cutoff of 540 eV (around which the plane waves fade out), the Γ point alone, Gaussian smearing of 0.01 eV and a dipole correction. Each gas is one molecule in a box, at the same cutoff. Structures were converged on r²SCAN+rVV10's own forces, to 0.03 eV/Å unless a doubt says otherwise, by our optimiser, in which a learned potential only chooses the next point. Each energy is then a single point with a search for lower electronic states, magnetic ones included. The values in HSE06-D3(BJ), rev-vdW-DF2, RPBE and ωB97M-V are such single points on r²SCAN+rVV10's structures, and not those methods' own minima or saddles. RPBE has no dispersion term, so can put a state that dispersion binds, as it does a large adsorbed molecule, far too high.", "search": "Paths were searched with the potential PET-MAD (PET-MAD-S 1.6, learned from r²SCAN without spin), with D3(BJ) added. From 3 choices of reacting atoms it relaxed 224 poses with the bonds half made, tried to climb from 32 of them to saddles, and drove the bonds from 20 other starts, and found 10 paths, repeats included. The choices were of these sorts: with the molecule's Si brought to an O atom bonded to three Al, and its N to an Al atom bonded to three O, across the bond between those; with the molecule's Si brought to an O atom bonded to three Al, and its N to an Al atom bonded to three O. A second learned potential made 180 further searches for saddles and relaxed 200 poses of the adsorbed gas. 4 of the lowest paths were then tried in DFT. The record gives one that runs downhill from the gas if there is one, and otherwise the lowest, preferring those without side reactions. Each saddle has a negative curvature in DFT, and was followed down on both sides. A lower path, or another reaction altogether, may exist. Any barrier between the gas and the path's start wasn't searched for in DFT.", "zero_point_terms": "They are harmonic, from the vibrations of 13 atoms at and around the reacting bonds, with all the others held. Each is for r²SCAN+rVV10's own states, and needn't suit a method whose value is between others. None is given for a value whose free molecule isn't wholly among those atoms.", "warnings": "The optimiser's points go through the program's interface for dynamics, which can warn of a trajectory's energy whenever the search jumps to an unrelated structure. A real change of electronic state at a given structure shows against its single point, and is then listed as a doubt."}, "known_errors": ["This sort of step missed our check against measurements. Against 2 measured activation energies of water's and methanol's sticking on Si(001), with zero-point terms added, r²SCAN+rVV10 was off by 0.45 eV on average (123% of their mean size), and too low in each. On the same structures the error was 0.27 eV (74%) in HSE06-D3(BJ), 0.33 eV (92%) in rev-vdW-DF2, 0.15 eV (40%) in RPBE. An apparent activation energy of sticking is only a rough measure of the saddle's energy from the gas. No precursor was checked.", "In 97 random steps of this kind, searched with one potential, a second search with twice the tries found a path more than 0.1 eV lower, or one with no barrier, in 16, where barriers averaged 0.9 eV. Three slower ones hadn't ended, and neither search can find a mechanism that wasn't among its routes.", "On our structures, mostly of non-metals, VASP's single points repeated 133 of r²SCAN+rVV10's barriers to 0.008 eV on average (1% of their mean size), and 159 reaction energies to 0.012 eV (1%). A finer k-mesh moved such values by under 0.01 eV on average (under 1%), and by 0.17 eV at most.", "Energies are electronic ones, extrapolated to no smearing, with no zero-point, thermal or entropy terms and no spin–orbit coupling. They hold for this slab and coverage, and the slab's size wasn't varied for this case."], "reacting_bonds": {"site_and_mechanism": "with the molecule's Si brought to an O atom bonded to three Al, and its N to an Al atom bonded to three O, across the bond between those", "bonds_to_form": ["Si141–O125", "N155–Al138"], "bonds_to_break": ["Si141–N155"], "bonds_free_to_break_or_stay": ["O125–Al138"]}, "outcome": "One saddle was found on the path.", "values": [{"quantity": "barrier", "definition": "The energy of the saddle less that of the path's start.", "eV": {"r²SCAN+rVV10": 1.76, "HSE06-D3(BJ)": 1.79, "rev-vdW-DF2": 1.72, "RPBE": 1.92, "ωB97M-V": 1.82}, "agreement": "The slab's 4 methods with dispersion span 0.10 eV, or 6% of r²SCAN+rVV10's value.", "zero_point_term_to_add_eV": {"r²SCAN+rVV10": -0.05}}, {"quantity": "saddle's energy from the gas", "definition": "The energy of the saddle less that of the reactants apart. It's negative where the saddle lies below the gas's level.", "eV": {"r²SCAN+rVV10": -0.6, "HSE06-D3(BJ)": -0.75, "rev-vdW-DF2": -0.42, "RPBE": 1.08, "ωB97M-V": -0.62}, "agreement": "The slab's 4 methods with dispersion agree on the sign, and span 0.33 eV, or 55% of r²SCAN+rVV10's value. RPBE, without dispersion, has the opposite sign to r²SCAN+rVV10."}, {"quantity": "reverse barrier", "definition": "The energy of the saddle less that of the path's end.", "eV": {"r²SCAN+rVV10": 0.76, "HSE06-D3(BJ)": 0.76, "rev-vdW-DF2": 0.73, "RPBE": 0.77, "ωB97M-V": 0.8}, "agreement": "The slab's 4 methods with dispersion span 0.07 eV, or 9% of r²SCAN+rVV10's value.", "zero_point_term_to_add_eV": {"r²SCAN+rVV10": -0.02}}, {"quantity": "adsorption energy", "definition": "The energy of the path's start less that of the reactants apart. It's negative where the gas binds, before it reacts. Only places near the reacting sites were searched.", "eV": {"r²SCAN+rVV10": -2.36, "HSE06-D3(BJ)": -2.55, "rev-vdW-DF2": -2.14, "RPBE": -0.84, "ωB97M-V": -2.44}, "agreement": "The slab's 4 methods with dispersion agree on the sign, and span 0.41 eV, or 17% of r²SCAN+rVV10's value. RPBE, without dispersion, has the same sign as r²SCAN+rVV10."}, {"quantity": "reaction energy", "definition": "The energy of the path's end less that of the reactants apart. It's negative where the step releases energy. The product is the minimum in which this path ends, and may not be the lowest.", "eV": {"r²SCAN+rVV10": -1.35, "HSE06-D3(BJ)": -1.52, "rev-vdW-DF2": -1.15, "RPBE": 0.31, "ωB97M-V": -1.42}, "agreement": "The slab's 4 methods with dispersion agree on the sign, and span 0.37 eV, or 27% of r²SCAN+rVV10's value. RPBE, without dispersion, has the opposite sign to r²SCAN+rVV10."}, {"quantity": "reaction energy to the lowest product found", "definition": "The same equation's energy, to the lowest product of a separate search over sites and conformers, which a learned potential proposed and DFT relaxed. No path to that product was calculated. This case's series take this value. Its route or site, before it relaxed: with the molecule's Si brought to an O atom bonded to three Al, and its N to an Al atom bonded to three O. In it O125 is bonded to Si141, Al138, Al111 and Al104; Al139 is bonded to O126, O130, O118 and N155; Si141 is bonded to O125, C142, C146 and C150; N155 is bonded to C156, C154 and Al139. The surface has also rebuilt (O82–Al138, O89–Al138 and O97–Al138 formed), which the value includes.", "eV": {"r²SCAN+rVV10": -1.4, "HSE06-D3(BJ)": -1.66, "rev-vdW-DF2": -1.2, "RPBE": 0.33, "ωB97M-V": -1.51}, "agreement": "The slab's 4 methods with dispersion agree on the sign, and span 0.46 eV, or 33% of r²SCAN+rVV10's value. RPBE, without dispersion, has the opposite sign to r²SCAN+rVV10."}], "notes": ["No rate is given, since the barrier or the vibrations that were calculated don't support one."], "states": {"about": "All of these are r²SCAN+rVV10's, unless a key names another method. An atom's number is its place in the cell, and a bonded neighbour is any atom within about 1.3 times the sum of the covalent radii, which at a saddle can be a mere contact. Energies count from the surface before the step, with any arriving gas far away. An imaginary wavenumber is from DFT's curvature along a direction that the optimiser's model gave, so its size is a lower limit. A slab's gap and edges are those of the whole thin slab at its k-points, surface states and underside included, so they aren't the material's own. Where a molecule has no bound empty level, its LUMO is a state of its box. The dipole is the whole cell's, and is positive where its positive end is on top.", "in_order": [{"state": "the surface before the step", "is": "a minimum", "lengths_Å": {"O125–Al138": 1.69}, "bonded_neighbours_Å": {"O125": "Al138 1.69, Al111 1.80, Al104 1.89", "Al138": "O129 1.69, O125 1.69, O117 1.69"}, "bader_charges_e": {"O125": -1.71, "Al138": 2.55}, "gap_eV": {"r²SCAN+rVV10": 5.37, "HSE06-D3(BJ)": 6.18}, "band_edges_from_the_vacuum_eV": {"r²SCAN+rVV10": {"highest_filled": -6.65, "lowest_empty": -1.29}, "HSE06-D3(BJ)": {"highest_filled": -7.37, "lowest_empty": -1.19}}, "dipole_e_Å": 0.01}, {"state": "the arriving gas", "is": "a molecule of SiC₅H₁₅N", "lengths_Å": {"Si141–N155": 1.73}, "bonded_neighbours_Å": {"Si141": "N155 1.73, C146 1.87, C142 1.87, C150 1.88", "N155": "C156 1.45, C154 1.45, Si141 1.73"}, "bader_charges_e": {"Si141": 3.02, "N155": -1.51}, "homo_lumo_gap_eV": {"r²SCAN+rVV10": 4.76, "HSE06-D3(BJ)": 5.13}}, {"state": "the path's start", "is": "a minimum", "energy_eV": -2.36, "lengths_Å": {"Si141–O125": 3.79, "N155–Al138": 1.99, "Si141–N155": 1.83, "O125–Al138": 1.73}, "bonded_neighbours_Å": {"O125": "Al138 1.73, Al111 1.78, Al104 1.87", "Al138": "O125 1.73, O129 1.73, O117 1.73, N155 1.99", "Si141": "N155 1.83, C146 1.85, C142 1.85, C150 1.87", "N155": "C154 1.49, C156 1.49, Si141 1.83, Al138 1.99"}, "bader_charges_e": {"O125": -1.71, "Al138": 2.56, "Si141": 2.98, "N155": -1.58, "sum over the atoms from the gas": 0.01}, "gap_eV": {"r²SCAN+rVV10": 5.22, "HSE06-D3(BJ)": 5.99}, "dipole_e_Å": 0.52}, {"state": "the saddle", "is": "a saddle", "energy_eV": -0.6, "lengths_Å": {"Si141–O125": 2.01, "N155–Al138": 1.88, "Si141–N155": 2.0, "O125–Al138": 1.79}, "angles_deg": {"N155–Si141–O125": 79, "Al138–O125–Si141": 97, "Si141–N155–Al138": 94, "O125–Al138–N155": 89}, "imaginary_wavenumber_per_cm": 121, "bonded_neighbours_Å": {"O125": "Al138 1.79, Al111 1.92, Si141 2.01", "Al138": "O129 1.71, O117 1.72, O125 1.79, N155 1.88", "Si141": "C146 1.88, C150 1.93, C142 1.98, N155 2.00, O125 2.01", "N155": "C156 1.47, C154 1.48, Al138 1.88, Si141 2.00"}, "bader_charges_e": {"O125": -1.69, "Al138": 2.56, "Si141": 2.96, "N155": -1.53, "sum over the atoms from the gas": -0.03}, "gap_eV": {"r²SCAN+rVV10": 4.76, "HSE06-D3(BJ)": 5.43}, "dipole_e_Å": 0.21, "other_bonds_since_the_reactants": "Al139–C142 and Al139–H144 formed, and Al104–O125 parted"}, {"state": "the path's end", "is": "a minimum", "energy_eV": -1.35, "lengths_Å": {"Si141–O125": 1.7, "N155–Al138": 1.81, "Si141–N155": 3.09, "O125–Al138": 1.92}, "bonded_neighbours_Å": {"O125": "Si141 1.70, Al138 1.92, Al111 1.99", "Al138": "O129 1.72, O117 1.73, O125 1.92, N155 1.81", "Si141": "O125 1.70, C150 1.86, C146 1.86, C142 1.97, Al139 2.96", "N155": "C154 1.45, C156 1.45, Al138 1.81"}, "bader_charges_e": {"O125": -1.72, "Al138": 2.56, "Si141": 3.0, "N155": -1.44, "sum over the atoms from the gas": 0.0}, "gap_eV": {"r²SCAN+rVV10": 3.22, "HSE06-D3(BJ)": 3.95}, "dipole_e_Å": 0.15, "other_bonds_since_the_reactants": "Al139–Si141 and Al139–C142 formed, and Al104–O125 parted"}]}, "structures": {"about": "Positions in Å of the reacting groups and the atoms that hold them, with the vacuum along +z. The slab is periodic in its plane, so two bonded atoms may be printed a cell apart. The minima and saddles are r²SCAN+rVV10's.", "the path's start": "Al104 10.77 2.05 11.48; Al111 8.11 1.53 11.75; O117 11.41 -1.10 12.59; O125 9.61 1.11 12.61; O129 8.61 -1.56 12.61; Al138 9.88 -0.52 13.14; Al139 8.98 4.15 12.72; Si141 8.63 0.00 16.10; C142 8.31 1.78 15.70; H143 9.18 2.41 15.90; H144 8.01 1.92 14.66; H145 7.50 2.14 16.34; C146 7.18 -1.10 15.70; H147 6.28 -0.67 16.14; H148 7.30 -2.10 16.11; H149 7.02 -1.18 14.62; C150 9.07 -0.17 17.91; H151 9.31 -1.19 18.20; H152 8.20 0.14 18.49; H153 9.90 0.48 18.21; C154 11.27 0.24 15.42; N155 10.06 -0.58 15.11; C156 10.37 -2.00 15.43; H157 11.10 1.27 15.10; H158 12.12 -0.15 14.87; H159 11.49 0.21 16.49; H160 9.51 -2.63 15.18; H161 10.62 -2.12 16.49; H162 11.20 -2.33 14.81", "the saddle": "Al104 10.85 2.14 11.34; Al111 8.11 1.53 11.84; O117 11.38 -1.09 12.53; O125 9.42 1.11 13.18; O129 8.57 -1.58 12.61; Al138 9.86 -0.62 13.19; Al139 8.99 4.12 12.97; Si141 9.23 1.31 15.17; C142 9.13 3.28 15.07; H143 10.04 3.74 14.67; H144 8.16 3.59 14.63; H145 9.07 3.68 16.08; C146 7.44 0.85 15.51; H147 6.79 1.70 15.24; H148 7.29 0.65 16.57; H149 7.11 -0.01 14.93; C150 10.08 1.53 16.90; H151 10.21 0.61 17.47; H152 9.44 2.19 17.49; H153 11.06 2.02 16.83; C154 11.49 -0.55 15.40; N155 10.05 -0.51 15.06; C156 9.35 -1.54 15.84; H157 12.03 0.25 14.88; H158 11.92 -1.50 15.06; H159 11.65 -0.45 16.47; H160 8.34 -1.67 15.48; H161 9.33 -1.29 16.90; H162 9.88 -2.50 15.72", "the path's end": "Al104 10.86 2.14 11.31; Al111 8.09 1.52 11.79; O117 11.38 -1.08 12.56; O125 9.46 1.08 13.16; O129 8.58 -1.57 12.57; Al138 9.88 -0.78 13.37; Al139 8.99 4.14 12.96; Si141 9.41 1.79 14.70; C142 9.09 3.70 15.05; H143 9.87 4.46 14.87; H144 8.08 4.13 14.92; H145 9.15 3.60 16.14; C146 7.91 1.16 15.61; H147 7.09 1.87 15.49; H148 8.12 1.07 16.68; H149 7.58 0.20 15.25; C150 11.09 1.71 15.50; H151 10.99 1.55 16.58; H152 11.62 2.65 15.35; H153 11.72 0.91 15.11; C154 11.23 -1.59 15.73; N155 9.97 -1.22 15.13; C156 8.89 -1.99 15.72; H157 12.07 -1.12 15.20; H158 11.40 -2.68 15.69; H159 11.29 -1.29 16.79; H160 7.96 -1.83 15.18; H161 8.73 -1.72 16.78; H162 9.10 -3.07 15.69"}, "run_times": ["search for the step's paths with the learned potential PET-MAD and D3(BJ) (162 atoms): 5,682 s on 16 vCPUs (AMD EPYC).", "first guesses at the step's saddles with the learned potential PET-MAD and D3(BJ) (162 atoms): 609 s on 16 vCPUs (AMD EPYC).", "searches for saddles and their ends with a learned potential, and not DFT, 3 runs (162 atoms): 51 to 399 s each on one shared H100.", "turning groups about their bonds, with no energies: 3 s on 4 vCPUs (AMD EPYC).", "relaxations with a learned potential, and not DFT, 2 runs (162 atoms): 21 to 52 s each on one shared H100.", "checks of the proposed structures with the learned potential PET-MAD and D3(BJ), 2 runs (162 atoms): 20 to 298 s each on 8 vCPUs (AMD EPYC).", "r²SCAN+rVV10 relaxation in our DFT code, with the learned potential PET-MAD choosing the steps, 6 runs (140 to 162 atoms): 44 to 128 s each on 16 vCPUs (AMD EPYC).", "r²SCAN+rVV10 single point in our DFT code, with a search for lower electronic states, 9 runs (140 to 162 atoms): 43 to 265 s each on 16 vCPUs (AMD EPYC, Intel Xeon).", "r²SCAN+rVV10 relaxation of a molecule in our DFT code, with the learned potential PET-MAD choosing the steps (22 atoms): 37 s on 8 vCPUs (AMD EPYC).", "r²SCAN+rVV10 single point of a molecule in our DFT code, with a search for lower electronic states (22 atoms): 52 s on 8 vCPUs (AMD EPYC).", "r²SCAN+rVV10 search for saddles and their ends in our DFT code, with the learned potential PET-MAD choosing the steps (162 atoms): 1,268 s on 16 vCPUs (AMD EPYC).", "search for the lowest product with the learned potential PET-MAD and D3(BJ) (162 atoms): 566 s on 16 vCPUs (Intel Xeon).", "rev-vdW-DF2 single point in our DFT code, with a search for lower electronic states, 2 runs (140 to 162 atoms): 53 to 61 s each on 16 vCPUs (AMD EPYC).", "RPBE single point in our DFT code, with a search for lower electronic states, 2 runs (140 to 162 atoms): 35 to 46 s each on 16 vCPUs (AMD EPYC).", "HSE06-D3(BJ) single point in our DFT code, with a search for lower electronic states, 2 runs (140 to 162 atoms): 16 to 21 s each on one H200.", "ωB97M-V single point in our DFT code, with a search for lower electronic states, 2 runs (140 to 162 atoms): 21 to 23 s each on one H200.", "rev-vdW-DF2 single point of a molecule in our DFT code, with a search for lower electronic states (22 atoms): 30 s on 8 vCPUs (AMD EPYC).", "RPBE single point of a molecule in our DFT code, with a search for lower electronic states (22 atoms): 18 s on 8 vCPUs (AMD EPYC).", "HSE06-D3(BJ) single point of a molecule in our DFT code, with a search for lower electronic states (22 atoms): 15 s on one H200.", "ωB97M-V single point of a molecule in our DFT code, with a search for lower electronic states (22 atoms): 19 s on one H200.", "rev-vdW-DF2 single points on 3 structures in our DFT code, with a search for lower electronic states (162 atoms): 186 s on 16 vCPUs (AMD EPYC).", "RPBE single points on 3 structures in our DFT code, with a search for lower electronic states (162 atoms): 169 s on 16 vCPUs (AMD EPYC).", "HSE06-D3(BJ) single points on 3 structures in our DFT code, with a search for lower electronic states (162 atoms): 39 s on one H200.", "ωB97M-V single points on 3 structures in our DFT code, with a search for lower electronic states (162 atoms): 84 s on one H200.", "r²SCAN+rVV10 force constants by finite differences in our DFT code, 4 runs (140 to 162 atoms): 352 to 1,007 s each on 16 vCPUs (AMD EPYC).", "r²SCAN+rVV10 force constants by finite differences in our DFT code (22 atoms): 278 s on 8 vCPUs (AMD EPYC)."]}